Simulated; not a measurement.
{"formula": "CaCu2GaGe", "space_group": "Imm2", "property": "optical response and colour of a metal", "method": {"name": "r²SCAN", "program": "dft", "known_error": "In our tests on 21 metals, its reflectance near 633 nm missed the measured one by 4 percentage points in the median, but by 19 to 28 in copper, TiN and AuAl₂, and in an earlier test by 38 in VN."}, "notes": ["The spectrum is that of independent particles, without local fields or spin–orbit coupling. The free electrons' damping isn't calculated, but taken as 0.1 eV. The transitions between bands are smeared by 0.1 eV, and their lifetimes, which would smooth peaks and dips, are left out.", "A reflectance is a flat surface's at normal incidence, and the colour is that of its mirror reflection in daylight. They and ε are means over polarisations. The film is free-standing and has that mean ε, and the sunlight is AM1.5G. The sphere is far smaller than the wavelength, and a value for a range is a mean over photon energy. The dip is the lowest clear local minimum from 390 to 750 nm, and its place is only rough.", "r²SCAN puts the filled d bands of Cu too high, so any transitions from them begin too low, in a true metal by some tenths of an eV.", "The lowest plasmon is taken as the first energy at which ε₁ rises through zero with an ε₂ under 2, or under 5 if that zero is sharp. The strongest peak of energy loss can lie far higher. Over 8 eV ε₁ often grazes zero, so the plasmon can be many eV wide, and another zero could have counted. Its energy hasn't been tested against measurement."], "structure": {"cell": {"a": 4.033, "b": 4.11, "c": 10.472}, "sites": [["Ca", "2a", 0, 0, 0], ["Cu", "2a", 0, 0, 0.384], ["Cu", "2b", 0, 0.5, 0.7423], ["Ga", "2b", 0, 0.5, 0.2594], ["Ge", "2a", 0, 0, 0.6113]], "relaxed_in": "r²SCAN", "starting_structure": "a calculated one from the Alexandria database"}, "values": {"unscreened_plasma_energy_of_free_electrons_eV": 5.6, "least_unscreened_plasma_energy_over_polarisations_eV": 4.9, "polarisation_of_plasmon_and_onset": "along c", "lowest_plasmon_eV": 13.99, "interband_onset_eV": null, "reflectance_percent": {"450 nm": 54, "550 nm": 49, "633 nm": 47, "650 nm": 47}, "permittivity_at_633_nm": {"ε1": 2.0, "ε2": 14}, "dip_in_reflectance": {"wavelength_nm": 630, "reflectance_percent": 47}, "interband_ε2": {"0.5 eV": 17, "0.75 eV": 26, "1 eV": 16, "1.25 eV": 14, "1.5 eV": 15, "2 eV": 14, "3 eV": 13, "5 eV": 6.6}, "colour_CIELAB": {"L*": 75, "a*": 0, "b*": -4, "C*": 4}, "sunlight_absorbed_by_an_opaque_piece_percent": 42, "daylight_through_a_10_nm_film_percent": 29, "width_of_hyperbolic_range_eV": 0.0, "absorption_of_a_small_sphere_in_water_um2_per_um3": {"400 to 700 nm": 16, "700 to 1350 nm": 7.4}, "mean_interband_ε2_from_800_to_2500_nm": 18}, "ground_state": {"method": "r²SCAN", "program": "dft", "energy_above_hull_meV_per_atom": 53, "magnetic_order": "none"}, "notes_on_the_results": {"notes": ["The free electrons' plasma energy is 5.60 eV (4.9 along a, 5.4 along b and 6.4 along c). The plasmon is given for light polarised along c, where the crystal conducts best. That polarisation's ε₁ first rises through zero at 2.70 eV, but with an ε₂ of 9.9 that is too damped to count as a plasmon. The lowest zero that is sharp, or has little loss, is the plasmon at 13.99 eV.", "Up to 8 eV, the mean ε₂ of the transitions between bands has local peaks of 26 at 0.7 eV and 19 at 2.5 eV. For light polarised along c, the ε₂ of the transitions between bands is already over 1 at 0.3 eV, the lowest energy that is looked at, so no onset is given. A clear window, in which it stays under 1 just above the plasmon, is looked for only where the plasmon lies under 5 eV.", "At 633 nm, by axis, ε is 7.8 + 15i along a, 2.3 + 13i along b and −4.2 + 14i along c. Depending on the polarisation, it reflects 43% along a, 43% along b and 55% along c, a contrast of 12 points.", "The absorption of a small sphere of it in water has no strong, clear peak between 0.5 and 5 eV, but rises to 81 μm² per μm³ by 5 eV. The sphere's plasmon needs ε₁ near −3.5 and a small ε₂.", "From 1.06 eV to 2.85 eV, ε₁ is negative for one polarisation and positive for another. But to count as hyperbolic it has to be larger in size than ε₂ in both, and no such range is 0.05 eV wide. Within that stretch it comes nearest at 2.20 eV, where ε is 13 + 17i along a, 3.5 + 13i along b and −5.3 + 12i along c."]}, "run_times": {"this_property": ["r²SCAN single point with independent-particle optics (5 atoms, 864 k-points, 71 bands, k·p interpolation between the k-points): 90 s on 4 vCPUs (AMD EPYC)."]}}